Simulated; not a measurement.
{"material": "amorphous Zr₀.₆Ta₀.₄O₂.₂ on GaN", "family": "amorphous insulators on GaN and silicon carbide", "design": {"channel": "GaN", "host": "Zr", "guest": "Ta", "share": 0.4, "nitrogen": 0}, "what": "one periodic stack of amorphous Zr₀.₆Ta₀.₄O₂.₂ and GaN(0001), with two interfaces", "formula": "Ga120Ta12Zr18H18N120O75", "method": "Quenched from the melt with the learned potential PET-MAD, and partly relaxed in r²SCAN with the channel's inner planes held. The barriers use this stack's line-up, HSE06 edges for the channel, and dielectric-dependent PBE0 edges for the vibrating glass. The channel is two mirrored halves, whose backs are capped with hydrogen and face each other across a gap.", "check_against_measurements": {"summary": "Barriers for holes were compared with 18 photoemission values from three groups, mostly of simple oxides on GaN. A change of insulator within one group's values was 0.63 eV off, against 1.03 eV for predicting no change, but among the metal oxides alone it was hardly better than predicting no change. Barriers for electrons failed the same check (1.6 eV off, no better than no change), and oxynitrides, the interface's own dipole and the other properties are unchecked.", "properties": {"barrier for holes": {"bar": "missed, with an error in a change of 0.63 eV, where 0.5 was allowed and predicting no change gives 1.03", "least_change_taken_as_resolved": "0.65 eV"}}, "failed": {"barrier for electrons": "an error in a change of 1.63 eV, against a bar of 0.50 and 1.60 for predicting no change"}}, "known_limit": "Against 12 measured cases on GaN and SiC, ten of this method's conduction edges were within about 0.8 eV, as often high as low. MgO's was about 3 eV too low, and that of an oxide of Al and Ti 1.5 eV too high. So a change in the barrier for electrons between insulators was no better than predicting none.", "caveats": ["By our own rule, a cell is partly crystallised if its cations' strongest Bragg peak is over half a perfect crystal's. Glassy ones have 0.15 to 0.4 of it, and some lie between.", "The hybrid's gaps of these glasses can miss those of real films by about 2 eV either way. Silica's is 9.9 eV against a measured 8.9 (Afanas'ev and Stesmans, 2000), and MgO's barriers on GaN are 2.3 eV for holes and 0.1 for electrons, against a measured 1.2 and 2.8 (Supardan and colleagues, 2019)."], "against_photoemission": "This very pair wasn't compared. In the check's ZrO₂ on GaN, the insulator's conduction edge over the channel's valence edge is 0.32 eV below one group's measured value, and the barrier for holes is 0.75 eV above one group's measured value. This design may miss by another amount.", "quench_ps": 14.1, "partly_crystallised": false, "strongest_bragg_peak_of_the_cations": 0.346, "barriers_ev": {"electrons": 1.097, "holes": 1.236}, "r2scan_gap_at_one_k_point_ev": 2.321, "largest_force_left_ev_angstrom": 0.123, "structure_from_learned_potential": {"lattice_angstrom": [[9.567, 5.524, 0.0], [-9.567, 5.524, 0.0], [0.0, 0.0, 44.54]], "sites_fractional": [["Ga", 0.9973, 0.4987, 0.6306], ["Ga", 0.1638, 0.829, 0.6306], ["Ga", 0.9983, 0.9965, 0.628], ["Ga", 0.1684, 0.3353, 0.629], ["Ga", 0.3326, 0.6656, 0.6321], ["Ga", 0.3296, 0.1676, 0.628], ["Ga", 0.4984, 0.4985, 0.6302], ["Ga", 0.6646, 0.8321, 0.6304], ["Ga", 0.4955, 0.9994, 0.6287], ["Ga", 0.6641, 0.3327, 0.6311], ["Ga", 0.83, 0.664, 0.6317], ["Ga", 0.8317, 0.1655, 0.6283], ["N", 0.1671, 0.6646, 0.6161], ["N", 0.3283, 0.9977, 0.6149], ["N", 0.1625, 0.1671, 0.6143], ["N", 0.3334, 0.5015, 0.6162], ["N", 0.496, 0.8313, 0.6159], ["N", 0.4983, 0.3332, 0.6151], ["N", 0.6646, 0.6658, 0.616], ["N", 0.8304, 0.9972, 0.615], ["N", 0.6646, 0.1663, 0.6161], ["N", 0.8318, 0.4988, 0.616], ["N", 0.9973, 0.8287, 0.6163], ["N", 0.0003, 0.3342, 0.6155], ["Ga", 0.1672, 0.6664, 0.5723], ["Ga", 0.3323, 0.9992, 0.5715], ["Ga", 0.1661, 0.167, 0.571], ["Ga", 0.3337, 0.5008, 0.5719], ["Ga", 0.4992, 0.8324, 0.5721], ["Ga", 0.5002, 0.3337, 0.5717], ["Ga", 0.6668, 0.6667, 0.5722], ["Ga", 0.8325, 0.9992, 0.5715], ["Ga", 0.6663, 0.1671, 0.5718], ["Ga", 0.8332, 0.5, 0.5723], ["Ga", 0.9996, 0.832, 0.572], ["Ga", 0.0004, 0.3342, 0.5717], ["N", 0.0, 0.5, 0.5573], ["N", 0.1667, 0.8333, 0.5573], ["N", 0.0, 0.0, 0.5573], ["N", 0.1667, 0.3333, 0.5573], ["N", 0.3333, 0.6667, 0.5573], ["N", 0.3333, 0.1667, 0.5573], ["N", 0.5, 0.5, 0.5573], ["N", 0.6667, 0.8333, 0.5573], ["N", 0.5, 0.0, 0.5573], ["N", 0.6667, 0.3333, 0.5573], ["N", 0.8333, 0.6667, 0.5573], ["N", 0.8333, 0.1667, 0.5573], ["Ga", 0.0, 0.5, 0.5133], ["Ga", 0.1667, 0.8333, 0.5133], ["Ga", 0.0, 0.0, 0.5133], ["Ga", 0.1667, 0.3333, 0.5133], ["Ga", 0.3333, 0.6667, 0.5133], ["Ga", 0.3333, 0.1667, 0.5133], ["Ga", 0.5, 0.5, 0.5133], ["Ga", 0.6667, 0.8333, 0.5133], ["Ga", 0.5, 0.0, 0.5133], ["Ga", 0.6667, 0.3333, 0.5133], ["Ga", 0.8333, 0.6667, 0.5133], ["Ga", 0.8333, 0.1667, 0.5133], ["N", 0.1667, 0.6667, 0.499], ["N", 0.3333, 1.0, 0.499], ["N", 0.1667, 0.1667, 0.499], ["N", 0.3333, 0.5, 0.499], ["N", 0.5, 0.8333, 0.499], ["N", 0.5, 0.3333, 0.499], ["N", 0.6667, 0.6667, 0.499], ["N", 0.8333, 1.0, 0.499], ["N", 0.6667, 0.1667, 0.499], ["N", 0.8333, 0.5, 0.499], ["N", 0.0, 0.8333, 0.499], ["N", 1.0, 0.3333, 0.499], ["Ga", 0.1667, 0.6667, 0.455], ["Ga", 0.3333, 1.0, 0.455], ["Ga", 0.1667, 0.1667, 0.455], ["Ga", 0.3333, 0.5, 0.455], ["Ga", 0.5, 0.8333, 0.455], ["Ga", 0.5, 0.3333, 0.455], ["Ga", 0.6667, 0.6667, 0.455], ["Ga", 0.8333, 1.0, 0.455], ["Ga", 0.6667, 0.1667, 0.455], ["Ga", 0.8333, 0.5, 0.455], ["Ga", 0.0, 0.8333, 0.455], ["Ga", 1.0, 0.3333, 0.455], ["N", 0.0, 0.5, 0.4406], ["N", 0.1667, 0.8333, 0.4406], ["N", 0.0, 0.0, 0.4406], ["N", 0.1667, 0.3333, 0.4406], ["N", 0.3333, 0.6667, 0.4406], ["N", 0.3333, 0.1667, 0.4406], ["N", 0.5, 0.5, 0.4406], ["N", 0.6667, 0.8333, 0.4406], ["N", 0.5, 0.0, 0.4406], ["N", 0.6667, 0.3333, 0.4406], ["N", 0.8333, 0.6667, 0.4406], ["N", 0.8333, 0.1667, 0.4406], ["Ga", 0.0, 0.5, 0.3967], ["Ga", 0.1667, 0.8333, 0.3967], ["Ga", 0.0, 0.0, 0.3967], ["Ga", 0.1667, 0.3333, 0.3967], ["Ga", 0.3333, 0.6667, 0.3967], ["Ga", 0.3333, 0.1667, 0.3967], ["Ga", 0.5, 0.5, 0.3967], ["Ga", 0.6667, 0.8333, 0.3967], ["Ga", 0.5, 0.0, 0.3967], ["Ga", 0.6667, 0.3333, 0.3967], ["Ga", 0.8333, 0.6667, 0.3967], ["Ga", 0.8333, 0.1667, 0.3967], ["N", 0.1667, 0.6667, 0.3823], ["N", 0.3333, 1.0, 0.3823], ["N", 0.1667, 0.1667, 0.3823], ["N", 0.3333, 0.5, 0.3823], ["N", 0.5, 0.8333, 0.3823], ["N", 0.5, 0.3333, 0.3823], ["N", 0.6667, 0.6667, 0.3823], ["N", 0.8333, 1.0, 0.3823], ["N", 0.6667, 0.1667, 0.3823], ["N", 0.8333, 0.5, 0.3823], ["N", 0.0, 0.8333, 0.3823], ["N", 1.0, 0.3333, 0.3823], ["H", 0.3333, 1.0, 0.3594], ["H", 0.1667, 0.1667, 0.3594], ["H", 0.3333, 0.5, 0.3594], ["H", 0.5, 0.8333, 0.3594], ["H", 0.6667, 0.6667, 0.3594], ["H", 0.6667, 0.1667, 0.3594], ["H", 0.8333, 0.5, 0.3594], ["H", 0.0, 0.8333, 0.3594], ["H", 1.0, 0.3333, 0.3594], ["Ga", 0.0056, 0.5042, 0.0009], ["Ga", 0.1719, 0.8411, 0.0023], ["Ga", 0.0039, 0.0028, 0.0024], ["Ga", 0.17, 0.3313, 0.0015], ["Ga", 0.336, 0.6669, 0.0017], ["Ga", 0.3366, 0.1697, 0.0014], ["Ga", 0.5084, 0.5031, 0.9968], ["Ga", 0.6673, 0.8362, 0.001], ["Ga", 0.5009, 0.0039, 0.9981], ["Ga", 0.6678, 0.3371, 0.999], ["Ga", 0.8388, 0.6668, 0.9993], ["Ga", 0.8341, 0.1664, 0.0], ["N", 0.1706, 0.6711, 0.0151], ["N", 0.3387, 0.004, 0.0156], ["N", 0.1696, 0.1683, 0.016], ["N", 0.3392, 0.4987, 0.014], ["N", 0.4992, 0.8373, 0.0145], ["N", 0.5043, 0.3388, 0.0141], ["N", 0.6722, 0.6693, 0.0136], ["N", 0.8346, 0.0021, 0.0148], ["N", 0.6695, 0.1697, 0.0132], ["N", 0.8369, 0.4996, 0.0144], ["N", 0.0007, 0.8345, 0.0148], ["N", 0.0016, 0.334, 0.0139], ["Ga", 0.1673, 0.6672, 0.0587], ["Ga", 0.3349, 0.0008, 0.0587], ["Ga", 0.1675, 0.1671, 0.0591], ["Ga", 0.3351, 0.4995, 0.058], ["Ga", 0.4997, 0.8346, 0.0582], ["Ga", 0.5009, 0.3349, 0.0578], ["Ga", 0.6672, 0.6663, 0.0576], ["Ga", 0.8331, 0.0002, 0.0585], ["Ga", 0.6667, 0.167, 0.0576], ["Ga", 0.8334, 0.4996, 0.0581], ["Ga", 0.9996, 0.8329, 0.0586], ["Ga", 0.9999, 0.3332, 0.0582], ["N", 0.0, 0.5, 0.0727], ["N", 0.1667, 0.8333, 0.0727], ["N", 0.0, 0.0, 0.0727], ["N", 0.1667, 0.3333, 0.0727], ["N", 0.3333, 0.6667, 0.0727], ["N", 0.3333, 0.1667, 0.0727], ["N", 0.5, 0.5, 0.0727], ["N", 0.6667, 0.8333, 0.0727], ["N", 0.5, 0.0, 0.0727], ["N", 0.6667, 0.3333, 0.0727], ["N", 0.8333, 0.6667, 0.0727], ["N", 0.8333, 0.1667, 0.0727], ["Ga", 0.0, 0.5, 0.1166], ["Ga", 0.1667, 0.8333, 0.1166], ["Ga", 0.0, 0.0, 0.1166], ["Ga", 0.1667, 0.3333, 0.1166], ["Ga", 0.3333, 0.6667, 0.1166], ["Ga", 0.3333, 0.1667, 0.1166], ["Ga", 0.5, 0.5, 0.1166], ["Ga", 0.6667, 0.8333, 0.1166], ["Ga", 0.5, 0.0, 0.1166], ["Ga", 0.6667, 0.3333, 0.1166], ["Ga", 0.8333, 0.6667, 0.1166], ["Ga", 0.8333, 0.1667, 0.1166], ["N", 0.1667, 0.6667, 0.131], ["N", 0.3333, 1.0, 0.131], ["N", 0.1667, 0.1667, 0.131], ["N", 0.3333, 0.5, 0.131], ["N", 0.5, 0.8333, 0.131], ["N", 0.5, 0.3333, 0.131], ["N", 0.6667, 0.6667, 0.131], ["N", 0.8333, 1.0, 0.131], ["N", 0.6667, 0.1667, 0.131], ["N", 0.8333, 0.5, 0.131], ["N", 0.0, 0.8333, 0.131], ["N", 1.0, 0.3333, 0.131], ["Ga", 0.1667, 0.6667, 0.1749], ["Ga", 0.3333, 1.0, 0.1749], ["Ga", 0.1667, 0.1667, 0.1749], ["Ga", 0.3333, 0.5, 0.1749], ["Ga", 0.5, 0.8333, 0.1749], ["Ga", 0.5, 0.3333, 0.1749], ["Ga", 0.6667, 0.6667, 0.1749], ["Ga", 0.8333, 1.0, 0.1749], ["Ga", 0.6667, 0.1667, 0.1749], ["Ga", 0.8333, 0.5, 0.1749], ["Ga", 0.0, 0.8333, 0.1749], ["Ga", 1.0, 0.3333, 0.1749], ["N", 0.0, 0.5, 0.1893], ["N", 0.1667, 0.8333, 0.1893], ["N", 0.0, 0.0, 0.1893], ["N", 0.1667, 0.3333, 0.1893], ["N", 0.3333, 0.6667, 0.1893], ["N", 0.3333, 0.1667, 0.1893], ["N", 0.5, 0.5, 0.1893], ["N", 0.6667, 0.8333, 0.1893], ["N", 0.5, 0.0, 0.1893], ["N", 0.6667, 0.3333, 0.1893], ["N", 0.8333, 0.6667, 0.1893], ["N", 0.8333, 0.1667, 0.1893], ["Ga", 0.0, 0.5, 0.2332], ["Ga", 0.1667, 0.8333, 0.2332], ["Ga", 0.0, 0.0, 0.2332], ["Ga", 0.1667, 0.3333, 0.2332], ["Ga", 0.3333, 0.6667, 0.2332], ["Ga", 0.3333, 0.1667, 0.2332], ["Ga", 0.5, 0.5, 0.2332], ["Ga", 0.6667, 0.8333, 0.2332], ["Ga", 0.5, 0.0, 0.2332], ["Ga", 0.6667, 0.3333, 0.2332], ["Ga", 0.8333, 0.6667, 0.2332], ["Ga", 0.8333, 0.1667, 0.2332], ["N", 0.1667, 0.6667, 0.2476], ["N", 0.3333, 1.0, 0.2476], ["N", 0.1667, 0.1667, 0.2476], ["N", 0.3333, 0.5, 0.2476], ["N", 0.5, 0.8333, 0.2476], ["N", 0.5, 0.3333, 0.2476], ["N", 0.6667, 0.6667, 0.2476], ["N", 0.8333, 1.0, 0.2476], ["N", 0.6667, 0.1667, 0.2476], ["N", 0.8333, 0.5, 0.2476], ["N", 0.0, 0.8333, 0.2476], ["N", 1.0, 0.3333, 0.2476], ["H", 0.3333, 1.0, 0.2705], ["H", 0.1667, 0.1667, 0.2705], ["H", 0.3333, 0.5, 0.2705], ["H", 0.5, 0.8333, 0.2705], ["H", 0.6667, 0.6667, 0.2705], ["H", 0.6667, 0.1667, 0.2705], ["H", 0.8333, 0.5, 0.2705], ["H", 0.0, 0.8333, 0.2705], ["H", 1.0, 0.3333, 0.2705], ["O", 0.9169, 0.3003, 0.842], ["Zr", 0.1522, 0.6422, 0.699], ["O", 0.0966, 0.8306, 0.7995], ["O", 0.3318, 0.6281, 0.9609], ["Ta", 0.9321, 0.1677, 0.8209], ["O", 0.4609, 0.7139, 0.7303], ["Ta", 0.0078, 0.1654, 0.6861], ["Zr", 0.3259, 0.041, 0.9305], ["O", 0.71, 0.8315, 0.8645], ["O", 0.3181, 0.8006, 0.7833], ["O", 0.463, 0.186, 0.7232], ["Zr", 0.5267, 0.8742, 0.6969], ["O", 0.3295, 0.1642, 0.9614], ["O", 0.0562, 0.92, 0.869], ["O", 0.449, 0.8964, 0.8488], ["O", 0.4718, 0.9904, 0.6704], ["Zr", 0.5296, 0.698, 0.9324], ["Ta", 0.6109, 0.6067, 0.8555], ["Ta", 0.8754, 0.4761, 0.7636], ["Zr", 0.721, 0.13, 0.7596], ["O", 0.752, 0.5099, 0.7386], ["O", 0.0527, 0.5332, 0.9595], ["O", 0.107, 0.576, 0.9061], ["O", 0.2893, 0.317, 0.8527], ["Zr", 0.9526, 0.4121, 0.8791], ["O", 0.3162, 0.8453, 0.7211], ["Ta", 0.351, 0.1907, 0.7524], ["Ta", 0.2028, 0.1264, 0.8634], ["O", 0.8017, 0.3935, 0.9091], ["O", 0.6593, 0.0366, 0.7212], ["Ta", 0.1786, 0.4845, 0.9354], ["O", 0.5991, 0.4796, 0.8842], ["O", 0.6284, 0.7256, 0.7775], ["Zr", 0.1915, 0.8439, 0.7559], ["Ta", 0.971, 0.6604, 0.8227], ["O", 0.892, 0.1402, 0.7789], ["O", 0.861, 0.1747, 0.6696], ["O", 0.1733, 0.3293, 0.6727], ["O", 0.8203, 0.7049, 0.8474], ["O", 0.8654, 0.6462, 0.9587], ["O", 0.4706, 0.338, 0.7769], ["O", 0.9912, 0.154, 0.7271], ["O", 0.2434, 0.8349, 0.9076], ["O", 0.1912, 0.4954, 0.7259], ["Zr", 0.6593, 0.1919, 0.9288], ["O", 0.3283, 0.5587, 0.9086], ["O", 0.585, 0.9546, 0.7802], ["O", 0.173, 0.519, 0.8561], ["O", 0.3196, 0.0769, 0.8444], ["O", 0.1745, 0.8611, 0.961], ["Zr", 0.0934, 0.3224, 0.7545], ["O", 0.4979, 0.1579, 0.9066], ["O", 0.3048, 0.1487, 0.6682], ["O", 0.5041, 0.8251, 0.8999], ["O", 0.6671, 0.35, 0.9574], ["O", 0.1223, 0.3224, 0.8006], ["O", 0.6444, 0.8408, 0.6709], ["O", 0.2642, 0.304, 0.7377], ["Ta", 0.879, 0.83, 0.884], ["O", 0.1737, 0.8201, 0.6725], ["Zr", 0.3062, 0.9177, 0.8196], ["O", 0.8014, 0.6492, 0.6724], ["O", 0.0151, 0.5157, 0.6716], ["O", 0.9193, 0.5421, 0.8559], ["O", 0.9981, 0.0087, 0.6697], ["O", 0.9073, 0.0018, 0.9052], ["Zr", 0.2956, 0.7143, 0.8781], ["O", 0.7176, 0.105, 0.8922], ["O", 0.504, 0.0395, 0.9571], ["O", 0.7232, 0.3023, 0.7772], ["O", 0.9132, 0.6964, 0.9047], ["O", 0.6518, 0.3435, 0.6716], ["Zr", 0.0593, 0.7026, 0.9334], ["O", 0.0319, 0.1047, 0.8426], ["O", 0.1939, 0.0033, 0.731], ["O", 0.816, 0.5929, 0.7927], ["O", 0.358, 0.5841, 0.791], ["O", 0.5488, 0.5323, 0.9549], ["O", 0.6989, 0.708, 0.9117], ["O", 0.0449, 0.6502, 0.7391], ["Zr", 0.3159, 0.0139, 0.6929], ["O", 0.5313, 0.5193, 0.7294], ["O", 0.0054, 0.5404, 0.7978], ["O", 0.5596, 0.516, 0.8199], ["Ta", 0.4764, 0.7565, 0.7716], ["O", 0.1448, 0.3205, 0.959], ["O", 0.0103, 0.037, 0.9619], ["Zr", 0.6624, 0.4947, 0.6951], ["Ta", 0.6286, 0.9502, 0.8671], ["O", 0.6378, 0.8395, 0.9611], ["O", 0.3264, 0.0476, 0.7808], ["Zr", 0.2867, 0.4712, 0.8298], ["O", 0.8345, 0.1582, 0.9557], ["O", 0.172, 0.7531, 0.8451], ["O", 0.4867, 0.4913, 0.6723], ["O", 0.9291, 0.3549, 0.7448], ["O", 0.0413, 0.3139, 0.9098], ["O", 0.4495, 0.6325, 0.8552], ["O", 0.2222, 0.1262, 0.9046], ["Ta", 0.975, 0.1406, 0.9349], ["Zr", 0.7075, 0.5219, 0.9266], ["O", 0.7433, 0.0384, 0.8323], ["Zr", 0.621, 0.5396, 0.7732], ["Zr", 0.3647, 0.4978, 0.7068], ["O", 0.3344, 0.6578, 0.676]]}, "structure_after_r2scan": {"lattice_angstrom": [[9.567, 5.524, 0.0], [-9.567, 5.524, 0.0], [0.0, 0.0, 44.54]], "sites_fractional": [["Ga", 0.9972, 0.4983, 0.6302], ["Ga", 0.1633, 0.8283, 0.6303], ["Ga", 0.9976, 0.9959, 0.6279], ["Ga", 0.1678, 0.3345, 0.629], ["Ga", 0.3322, 0.665, 0.6321], ["Ga", 0.3295, 0.1667, 0.6278], ["Ga", 0.4977, 0.498, 0.63], ["Ga", 0.6638, 0.8318, 0.6305], ["Ga", 0.495, 0.9984, 0.6289], ["Ga", 0.6639, 0.3325, 0.6309], ["Ga", 0.829, 0.6635, 0.6314], ["Ga", 0.8318, 0.1651, 0.6283], ["N", 0.1672, 0.6643, 0.616], ["N", 0.3283, 0.997, 0.6148], ["N", 0.1624, 0.1665, 0.6143], ["N", 0.3326, 0.501, 0.6161], ["N", 0.4955, 0.8309, 0.6159], ["N", 0.498, 0.3329, 0.6151], ["N", 0.6637, 0.6657, 0.6159], ["N", 0.8299, 0.9966, 0.615], ["N", 0.6643, 0.1655, 0.6162], ["N", 0.8315, 0.4985, 0.6158], ["N", 0.997, 0.8285, 0.6161], ["N", 0.0001, 0.3335, 0.6153], ["Ga", 0.1674, 0.6665, 0.5722], ["Ga", 0.3324, 0.9991, 0.5715], ["Ga", 0.1662, 0.167, 0.5711], ["Ga", 0.3336, 0.5008, 0.5719], ["Ga", 0.4991, 0.8325, 0.5721], ["Ga", 0.5003, 0.3338, 0.5717], ["Ga", 0.6666, 0.6668, 0.5722], ["Ga", 0.8324, 0.9991, 0.5715], ["Ga", 0.6662, 0.167, 0.5719], ["Ga", 0.8332, 0.5, 0.5722], ["Ga", 0.9995, 0.8319, 0.572], ["Ga", 0.0005, 0.334, 0.5716], ["N", 0.0, 0.5, 0.5573], ["N", 0.1667, 0.8333, 0.5573], ["N", 0.0, 0.0, 0.5573], ["N", 0.1667, 0.3333, 0.5573], ["N", 0.3333, 0.6667, 0.5573], ["N", 0.3333, 0.1667, 0.5573], ["N", 0.5, 0.5, 0.5573], ["N", 0.6667, 0.8333, 0.5573], ["N", 0.5, 0.0, 0.5573], ["N", 0.6667, 0.3333, 0.5573], ["N", 0.8333, 0.6667, 0.5573], ["N", 0.8333, 0.1667, 0.5573], ["Ga", 0.0, 0.5, 0.5133], ["Ga", 0.1667, 0.8333, 0.5133], ["Ga", 0.0, 0.0, 0.5133], ["Ga", 0.1667, 0.3333, 0.5133], ["Ga", 0.3333, 0.6667, 0.5133], ["Ga", 0.3333, 0.1667, 0.5133], ["Ga", 0.5, 0.5, 0.5133], ["Ga", 0.6667, 0.8333, 0.5133], ["Ga", 0.5, 0.0, 0.5133], ["Ga", 0.6667, 0.3333, 0.5133], ["Ga", 0.8333, 0.6667, 0.5133], ["Ga", 0.8333, 0.1667, 0.5133], ["N", 0.1667, 0.6667, 0.499], ["N", 0.3333, 1.0, 0.499], ["N", 0.1667, 0.1667, 0.499], ["N", 0.3333, 0.5, 0.499], ["N", 0.5, 0.8333, 0.499], ["N", 0.5, 0.3333, 0.499], ["N", 0.6667, 0.6667, 0.499], ["N", 0.8333, 1.0, 0.499], ["N", 0.6667, 0.1667, 0.499], ["N", 0.8333, 0.5, 0.499], ["N", 0.0, 0.8333, 0.499], ["N", 1.0, 0.3333, 0.499], ["Ga", 0.1667, 0.6667, 0.455], ["Ga", 0.3333, 1.0, 0.455], ["Ga", 0.1667, 0.1667, 0.455], ["Ga", 0.3333, 0.5, 0.455], ["Ga", 0.5, 0.8333, 0.455], ["Ga", 0.5, 0.3333, 0.455], ["Ga", 0.6667, 0.6667, 0.455], ["Ga", 0.8333, 1.0, 0.455], ["Ga", 0.6667, 0.1667, 0.455], ["Ga", 0.8333, 0.5, 0.455], ["Ga", 0.0, 0.8333, 0.455], ["Ga", 1.0, 0.3333, 0.455], ["N", 0.0, 0.5, 0.4406], ["N", 0.1667, 0.8333, 0.4406], ["N", 0.0, 0.0, 0.4406], ["N", 0.1667, 0.3333, 0.4406], ["N", 0.3333, 0.6667, 0.4406], ["N", 0.3333, 0.1667, 0.4406], ["N", 0.5, 0.5, 0.4406], ["N", 0.6667, 0.8333, 0.4406], ["N", 0.5, 0.0, 0.4406], ["N", 0.6667, 0.3333, 0.4406], ["N", 0.8333, 0.6667, 0.4406], ["N", 0.8333, 0.1667, 0.4406], ["Ga", 0.0, 0.5, 0.3967], ["Ga", 0.1667, 0.8333, 0.3967], ["Ga", 0.0, 0.0, 0.3967], ["Ga", 0.1667, 0.3333, 0.3967], ["Ga", 0.3333, 0.6667, 0.3967], ["Ga", 0.3333, 0.1667, 0.3967], ["Ga", 0.5, 0.5, 0.3967], ["Ga", 0.6667, 0.8333, 0.3967], ["Ga", 0.5, 0.0, 0.3967], ["Ga", 0.6667, 0.3333, 0.3967], ["Ga", 0.8333, 0.6667, 0.3967], ["Ga", 0.8333, 0.1667, 0.3967], ["N", 0.1667, 0.6667, 0.3823], ["N", 0.3333, 1.0, 0.3823], ["N", 0.1667, 0.1667, 0.3823], ["N", 0.3333, 0.5, 0.3823], ["N", 0.5, 0.8333, 0.3823], ["N", 0.5, 0.3333, 0.3823], ["N", 0.6667, 0.6667, 0.3823], ["N", 0.8333, 1.0, 0.3823], ["N", 0.6667, 0.1667, 0.3823], ["N", 0.8333, 0.5, 0.3823], ["N", 0.0, 0.8333, 0.3823], ["N", 1.0, 0.3333, 0.3823], ["H", 0.3333, 1.0, 0.3594], ["H", 0.1667, 0.1667, 0.3594], ["H", 0.3333, 0.5, 0.3594], ["H", 0.5, 0.8333, 0.3594], ["H", 0.6667, 0.6667, 0.3594], ["H", 0.6667, 0.1667, 0.3594], ["H", 0.8333, 0.5, 0.3594], ["H", 0.0, 0.8333, 0.3594], ["H", 1.0, 0.3333, 0.3594], ["Ga", 0.0051, 0.5032, 0.0011], ["Ga", 0.1715, 0.8408, 0.002], ["Ga", 0.0034, 0.0021, 0.002], ["Ga", 0.17, 0.3307, 0.0015], ["Ga", 0.3358, 0.6661, 0.0015], ["Ga", 0.3364, 0.1696, 0.0015], ["Ga", 0.5076, 0.5018, 0.9969], ["Ga", 0.666, 0.8354, 0.0005], ["Ga", 0.5002, 0.003, 0.9977], ["Ga", 0.6678, 0.3359, 0.9988], ["Ga", 0.8386, 0.6662, 0.9994], ["Ga", 0.8343, 0.1654, 0.9993], ["N", 0.1706, 0.6709, 0.015], ["N", 0.3384, 0.0036, 0.0154], ["N", 0.1688, 0.1673, 0.016], ["N", 0.339, 0.4981, 0.014], ["N", 0.4986, 0.8366, 0.0145], ["N", 0.5048, 0.3382, 0.0142], ["N", 0.6717, 0.6689, 0.0133], ["N", 0.834, 0.0012, 0.0145], ["N", 0.6698, 0.1686, 0.0129], ["N", 0.8366, 0.4989, 0.0144], ["N", 0.0006, 0.8342, 0.0148], ["N", 0.0015, 0.3331, 0.0138], ["Ga", 0.1674, 0.6675, 0.0586], ["Ga", 0.3348, 0.0006, 0.0586], ["Ga", 0.1673, 0.1669, 0.0591], ["Ga", 0.335, 0.4995, 0.058], ["Ga", 0.4996, 0.8347, 0.0581], ["Ga", 0.501, 0.3349, 0.0579], ["Ga", 0.6671, 0.6664, 0.0575], ["Ga", 0.833, 0.0002, 0.0583], ["Ga", 0.6667, 0.1669, 0.0574], ["Ga", 0.8333, 0.4995, 0.0581], ["Ga", 0.9995, 0.8329, 0.0585], ["Ga", 0.9997, 0.3329, 0.0581], ["N", 0.0, 0.5, 0.0727], ["N", 0.1667, 0.8333, 0.0727], ["N", 0.0, 0.0, 0.0727], ["N", 0.1667, 0.3333, 0.0727], ["N", 0.3333, 0.6667, 0.0727], ["N", 0.3333, 0.1667, 0.0727], ["N", 0.5, 0.5, 0.0727], ["N", 0.6667, 0.8333, 0.0727], ["N", 0.5, 0.0, 0.0727], ["N", 0.6667, 0.3333, 0.0727], ["N", 0.8333, 0.6667, 0.0727], ["N", 0.8333, 0.1667, 0.0727], ["Ga", 0.0, 0.5, 0.1166], ["Ga", 0.1667, 0.8333, 0.1166], ["Ga", 0.0, 0.0, 0.1166], ["Ga", 0.1667, 0.3333, 0.1166], ["Ga", 0.3333, 0.6667, 0.1166], ["Ga", 0.3333, 0.1667, 0.1166], ["Ga", 0.5, 0.5, 0.1166], ["Ga", 0.6667, 0.8333, 0.1166], ["Ga", 0.5, 0.0, 0.1166], ["Ga", 0.6667, 0.3333, 0.1166], ["Ga", 0.8333, 0.6667, 0.1166], ["Ga", 0.8333, 0.1667, 0.1166], ["N", 0.1667, 0.6667, 0.131], ["N", 0.3333, 1.0, 0.131], ["N", 0.1667, 0.1667, 0.131], ["N", 0.3333, 0.5, 0.131], ["N", 0.5, 0.8333, 0.131], ["N", 0.5, 0.3333, 0.131], ["N", 0.6667, 0.6667, 0.131], ["N", 0.8333, 1.0, 0.131], ["N", 0.6667, 0.1667, 0.131], ["N", 0.8333, 0.5, 0.131], ["N", 0.0, 0.8333, 0.131], ["N", 1.0, 0.3333, 0.131], ["Ga", 0.1667, 0.6667, 0.1749], ["Ga", 0.3333, 1.0, 0.1749], ["Ga", 0.1667, 0.1667, 0.1749], ["Ga", 0.3333, 0.5, 0.1749], ["Ga", 0.5, 0.8333, 0.1749], ["Ga", 0.5, 0.3333, 0.1749], ["Ga", 0.6667, 0.6667, 0.1749], ["Ga", 0.8333, 1.0, 0.1749], ["Ga", 0.6667, 0.1667, 0.1749], ["Ga", 0.8333, 0.5, 0.1749], ["Ga", 0.0, 0.8333, 0.1749], ["Ga", 1.0, 0.3333, 0.1749], ["N", 0.0, 0.5, 0.1893], ["N", 0.1667, 0.8333, 0.1893], ["N", 0.0, 0.0, 0.1893], ["N", 0.1667, 0.3333, 0.1893], ["N", 0.3333, 0.6667, 0.1893], ["N", 0.3333, 0.1667, 0.1893], ["N", 0.5, 0.5, 0.1893], ["N", 0.6667, 0.8333, 0.1893], ["N", 0.5, 0.0, 0.1893], ["N", 0.6667, 0.3333, 0.1893], ["N", 0.8333, 0.6667, 0.1893], ["N", 0.8333, 0.1667, 0.1893], ["Ga", 0.0, 0.5, 0.2332], ["Ga", 0.1667, 0.8333, 0.2332], ["Ga", 0.0, 0.0, 0.2332], ["Ga", 0.1667, 0.3333, 0.2332], ["Ga", 0.3333, 0.6667, 0.2332], ["Ga", 0.3333, 0.1667, 0.2332], ["Ga", 0.5, 0.5, 0.2332], ["Ga", 0.6667, 0.8333, 0.2332], ["Ga", 0.5, 0.0, 0.2332], ["Ga", 0.6667, 0.3333, 0.2332], ["Ga", 0.8333, 0.6667, 0.2332], ["Ga", 0.8333, 0.1667, 0.2332], ["N", 0.1667, 0.6667, 0.2476], ["N", 0.3333, 1.0, 0.2476], ["N", 0.1667, 0.1667, 0.2476], ["N", 0.3333, 0.5, 0.2476], ["N", 0.5, 0.8333, 0.2476], ["N", 0.5, 0.3333, 0.2476], ["N", 0.6667, 0.6667, 0.2476], ["N", 0.8333, 1.0, 0.2476], ["N", 0.6667, 0.1667, 0.2476], ["N", 0.8333, 0.5, 0.2476], ["N", 0.0, 0.8333, 0.2476], ["N", 1.0, 0.3333, 0.2476], ["H", 0.3333, 1.0, 0.2705], ["H", 0.1667, 0.1667, 0.2705], ["H", 0.3333, 0.5, 0.2705], ["H", 0.5, 0.8333, 0.2705], ["H", 0.6667, 0.6667, 0.2705], ["H", 0.6667, 0.1667, 0.2705], ["H", 0.8333, 0.5, 0.2705], ["H", 0.0, 0.8333, 0.2705], ["H", 1.0, 0.3333, 0.2705], ["O", 0.9434, 0.2781, 0.8474], ["Zr", 0.1505, 0.6382, 0.6988], ["O", 0.0943, 0.8256, 0.7985], ["O", 0.3309, 0.6265, 0.9607], ["Ta", 0.9345, 0.1485, 0.8206], ["O", 0.4564, 0.7103, 0.7308], ["Ta", 0.0085, 0.1635, 0.6862], ["Zr", 0.3209, 0.0423, 0.9308], ["O", 0.7027, 0.817, 0.865], ["O", 0.3136, 0.7957, 0.7837], ["O", 0.4586, 0.1793, 0.7234], ["Zr", 0.5258, 0.8736, 0.6977], ["O", 0.3302, 0.167, 0.9616], ["O", 0.056, 0.9147, 0.8754], ["O", 0.4422, 0.8866, 0.8483], ["O", 0.4685, 0.9856, 0.6705], ["Zr", 0.5273, 0.6919, 0.9326], ["Ta", 0.6107, 0.5977, 0.8535], ["Ta", 0.8759, 0.4745, 0.7628], ["Zr", 0.7146, 0.1273, 0.76], ["O", 0.751, 0.5086, 0.7378], ["O", 0.0518, 0.5315, 0.9597], ["O", 0.1017, 0.5721, 0.9064], ["O", 0.2639, 0.3033, 0.8525], ["Zr", 0.9514, 0.4098, 0.8787], ["O", 0.3141, 0.8422, 0.7209], ["Ta", 0.3452, 0.1846, 0.7521], ["Ta", 0.1941, 0.1156, 0.8639], ["O", 0.797, 0.3847, 0.9085], ["O", 0.6583, 0.0391, 0.721], ["Ta", 0.1763, 0.4811, 0.9356], ["O", 0.5998, 0.4831, 0.8852], ["O", 0.6196, 0.7155, 0.7788], ["Zr", 0.1879, 0.8396, 0.7558], ["Ta", 0.9666, 0.6545, 0.8223], ["O", 0.8847, 0.1361, 0.779], ["O", 0.8632, 0.1734, 0.6693], ["O", 0.1733, 0.3268, 0.6722], ["O", 0.8269, 0.7059, 0.8473], ["O", 0.8657, 0.6437, 0.9589], ["O", 0.4656, 0.3349, 0.7755], ["O", 0.9862, 0.1481, 0.7271], ["O", 0.2416, 0.832, 0.9079], ["O", 0.1873, 0.4897, 0.725], ["Zr", 0.6545, 0.1855, 0.9282], ["O", 0.3236, 0.5551, 0.9082], ["O", 0.5804, 0.9481, 0.7798], ["O", 0.1695, 0.5267, 0.8562], ["O", 0.3154, 0.0714, 0.8457], ["O", 0.1711, 0.8608, 0.9607], ["Zr", 0.0884, 0.3166, 0.754], ["O", 0.493, 0.1572, 0.9068], ["O", 0.3064, 0.1462, 0.668], ["O", 0.4995, 0.8136, 0.8989], ["O", 0.6678, 0.3468, 0.9573], ["O", 0.1179, 0.3093, 0.7998], ["O", 0.6416, 0.841, 0.6709], ["O", 0.2596, 0.2981, 0.7366], ["Ta", 0.8709, 0.8192, 0.8855], ["O", 0.1709, 0.8174, 0.6721], ["Zr", 0.298, 0.9122, 0.8196], ["O", 0.8002, 0.6483, 0.6719], ["O", 0.0159, 0.513, 0.671], ["O", 0.8996, 0.5138, 0.8515], ["O", 0.9996, 0.0079, 0.6695], ["O", 0.9009, 0.001, 0.9043], ["Zr", 0.2906, 0.7159, 0.8795], ["O", 0.7038, 0.094, 0.8914], ["O", 0.5003, 0.0361, 0.9568], ["O", 0.7208, 0.303, 0.7768], ["O", 0.9068, 0.6783, 0.9038], ["O", 0.6508, 0.3429, 0.6714], ["Zr", 0.0543, 0.6984, 0.9339], ["O", 0.0288, 0.0647, 0.8365], ["O", 0.1895, 0.9984, 0.7306], ["O", 0.8208, 0.5972, 0.791], ["O", 0.3471, 0.5745, 0.791], ["O", 0.5447, 0.5272, 0.955], ["O", 0.7098, 0.7128, 0.9155], ["O", 0.0434, 0.6474, 0.7381], ["Zr", 0.3119, 0.0093, 0.6929], ["O", 0.5282, 0.5175, 0.729], ["O", 0.0066, 0.5382, 0.7965], ["O", 0.5759, 0.5013, 0.8191], ["Ta", 0.47, 0.749, 0.7722], ["O", 0.1463, 0.3187, 0.9591], ["O", 0.0067, 0.0302, 0.9613], ["Zr", 0.6618, 0.4943, 0.6948], ["Ta", 0.6227, 0.9403, 0.8664], ["O", 0.6311, 0.8365, 0.9608], ["O", 0.3224, 0.0424, 0.7808], ["Zr", 0.2686, 0.4627, 0.83], ["O", 0.8345, 0.1551, 0.9552], ["O", 0.1592, 0.7514, 0.8456], ["O", 0.4854, 0.4903, 0.6719], ["O", 0.9257, 0.3512, 0.7438], ["O", 0.0399, 0.3127, 0.9103], ["O", 0.4476, 0.6149, 0.8521], ["O", 0.2176, 0.1295, 0.9056], ["Ta", 0.9758, 0.1372, 0.9343], ["Zr", 0.7062, 0.5162, 0.9269], ["O", 0.7429, 0.0276, 0.8324], ["Zr", 0.6206, 0.5343, 0.7724], ["Zr", 0.3618, 0.4937, 0.7064], ["O", 0.333, 0.656, 0.6758]]}, "definitions": "The barrier for holes is the channel's valence edge less the insulator's, and that for electrons is the insulator's conduction edge less the channel's. By our own rule, the glass's valence edge passes over one filled level for every 20 anions, which in oxides usually puts it 0.2 to 0.7 eV under the highest, and with nitrogen can put it further. Its conduction edge passes over up to as many empty levels that are spread over fewer than ten atoms.", "run_times": ["r²SCAN and HSE06 on the channel's crystal (4 atoms): 11 s on 16 vCPUs (Intel Xeon).", "melt, quench and vibrations of the glass with PET-MAD, 6 runs (96 atoms): 2,016 to 2,925 s each on 4 vCPUs (AMD EPYC).", "r²SCAN relaxation of the glass in the DFT code, 6 runs (96 atoms): 234 to 653 s each on 16 vCPUs (AMD EPYC, Intel Xeon).", "levels of the glass in the DFT code, once with HSE06 and twice with dielectric-dependent PBE0, 6 runs (96 atoms): 194 to 673 s each on 16 vCPUs (AMD EPYC, Intel Xeon).", "melt and quench of the insulator on the channel with PET-MAD, 10 runs (273 atoms): 609 to 1,527 s each on 16 vCPUs (AMD EPYC, Intel Xeon).", "r²SCAN relaxation of the stack in the DFT code, 10 runs (363 atoms): 343 to 1,102 s each on 16 vCPUs (AMD EPYC, Intel Xeon)."]}